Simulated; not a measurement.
{"formula": "HfO2", "space_group": "Pbcn", "property": "Bader charges", "method": {"name": "r²SCAN, with Bader's analysis of the density", "program": "our DFT code", "known_error": "In our tests on over 100 crystals, our DFT code's and VASP's mean charges of an element differed by 0.01 e in the median, and by about 0.3 e at most, in perchlorates, where our DFT code's match a calculation with all the electrons."}, "notes": ["A Bader charge is not an oxidation state: in a salt it's usually smaller, and in an alloy it also counts how the atoms share the space.", "Our own script averages the atoms' charges, and gives any maximum of the density on a bond between two like atoms of a non-metal or metalloid to those atoms.", "The values leave out spin–orbit coupling.", "The remaining notes are on the crystal's structure and ground state.", "The gap in r²SCAN is typically 20 to 30% too narrow, by our tests."], "structure": {"cell": {"a": 4.904, "b": 5.741, "c": 5.223}, "sites": [["Hf", "4c", 0, 0.1779, 0.25], ["O", "8d", 0.2253, 0.1072, 0.5778]], "relaxed_in": "r²SCAN", "starting_structure": "a calculated one from the Alexandria database"}, "values": {"mean_charges_e": {"Hf": 2.75, "O": -1.37}, "mean_basin_volumes_Å3": {"Hf": 10.0, "O": 13.4}}, "ground_state": {"method": "r²SCAN", "program": "our DFT code", "energy_above_hull_meV_per_atom": 27, "magnetic_order": "none"}, "notes_on_the_results": {"notes": ["The remaining notes are on the crystal's structure and ground state.", "The crystal lies 27 meV per atom above another structure of this formula, a measured one (COD 1528988) in space group P2_1/c."]}, "run_times": {"this_property": ["Our DFT code, r²SCAN single point with Bader charges (12 atoms, 256 k-points): 20 s on 4 vCPUs (AMD EPYC)."]}}